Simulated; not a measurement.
{"formula": "Rb3SmP2S8", "space_group": "P2_1", "property": "electronic permittivity and Born charges", "method": {"name": "HSE06 perturbation theory, with the ions held, on the structure from r²SCAN+rVV10", "program": "our DFT code", "known_error": "In our tests of HSE06 on 19 crystals without moments, the electronic permittivity was typically 2% from the measured one, and at worst 35% too low, but no tested crystal had 4f in the core."}, "notes": ["The indices and the reflectance, at normal incidence, hold well below the gap and above the vibrations, and the polarisability is by Clausius and Mossotti's relation. A single permittivity is a mean over directions, and the single index and the reflectance follow from the mean electronic permittivity. The principal indices are listed lowest first, and the birefringence is their spread.", "Tensors have x along a and y in the plane of a and b, and a Born tensor is that of the atom at its site's listed position, with a row for each direction of the field. An element's sites are numbered in the structure's order.", "The structure's stability wasn't tested in HSE06.", "The remaining notes are on the crystal's structure and ground state.", "Sm is calculated as trivalent, with its 4f electrons held in the core, so their moment and levels are left out. Its PAW file is pslibrary's, regenerated with an added f projector that was set by agreement with VASP.", "Sm's empty 4f level may really lie below the conduction band, and narrow the gap.", "The gap in r²SCAN+rVV10 is usually too narrow, unless a real 4f level lies inside it."], "caution": "Some of these results are doubtful; see the notes after them.", "structure": {"cell": {"a": 9.624, "b": 6.758, "c": 11.373, "beta": 89.37}, "sites": [["Rb", "2a", 0.0995, -0.001, 0.347], ["Rb", "2a", 0.1348, 0.4961, 0.0878], ["Rb", "2a", 0.3421, 0.5, 0.5657], ["Sm", "2a", 0.3888, 0.9792, 0.8493], ["P", "2a", 0.1302, 0.0018, 0.6857], ["P", "2a", 0.4067, 0.0192, 0.1607], ["S", "2a", 0.0564, 0.5072, 0.3917], ["S", "2a", 0.1497, 0.7523, 0.7891], ["S", "2a", 0.1585, 0.242, 0.7938], ["S", "2a", 0.2302, 0.9987, 0.0633], ["S", "2a", 0.3039, 0.9975, 0.5805], ["S", "2a", 0.3981, 0.2592, 0.2695], ["S", "2a", 0.433, 0.5748, 0.9557], ["S", "2a", 0.4307, 0.7703, 0.2591]], "relaxed_in": "r²SCAN+rVV10", "starting_structure": "a calculated one from the Materials Project"}, "values": {"electronic_permittivity": 3.88, "refractive_index": 1.97, "principal_refractive_indices": [1.89, 2.0, 2.014], "birefringence": 0.124, "reflectance_below_the_gap": 0.106, "electronic_polarisability_Å3_per_formula_unit": 43.2, "electronic_permittivity_tensor": [[3.83, 0, 0.24], [0, 4.0, 0], [0.24, 0, 3.8]], "born_charges_e": [{"site": "Rb1", "mean": 1.3, "tensor": [[1.27, 0.03, -0.01], [0.02, 1.23, -0.01], [-0.07, -0.02, 1.38]]}, {"site": "Rb2", "mean": 1.32, "tensor": [[1.57, 0.01, -0.24], [-0.01, 1.22, -0.01], [-0.22, 0, 1.16]]}, {"site": "Rb3", "mean": 1.38, "tensor": [[1.25, -0.02, 0.08], [0, 1.36, 0.01], [0.1, 0, 1.54]]}, {"site": "Sm", "mean": 3.18, "tensor": [[3.15, -0.2, 0.64], [-0.07, 3.37, 0.05], [0.88, 0.13, 3.01]]}, {"site": "P1", "mean": 2.37, "tensor": [[2.96, -0.07, 0.6], [0.05, 2.03, 0.02], [0.41, -0.01, 2.11]]}, {"site": "P2", "mean": 2.43, "tensor": [[1.77, 0.01, 0.49], [0.28, 3.23, -0.29], [0.39, -0.05, 2.29]]}, {"site": "S1", "mean": -1.54, "tensor": [[-2.3, -0.06, -0.8], [-0.04, -0.91, -0.02], [-0.78, -0.01, -1.41]]}, {"site": "S2", "mean": -1.52, "tensor": [[-1.48, -0.13, -0.36], [-0.12, -1.72, 0.42], [-0.37, 0.35, -1.35]]}, {"site": "S3", "mean": -1.51, "tensor": [[-1.41, 0.16, -0.36], [0.09, -1.75, -0.47], [-0.33, -0.38, -1.36]]}, {"site": "S4", "mean": -1.4, "tensor": [[-1.65, -0.02, -0.41], [-0.09, -1.0, -0.17], [-0.25, -0.11, -1.57]]}, {"site": "S5", "mean": -1.51, "tensor": [[-1.79, 0.01, 0.17], [-0.02, -0.98, -0.02], [0.26, -0.01, -1.75]]}, {"site": "S6", "mean": -1.48, "tensor": [[-1.06, -0.28, 0.14], [-0.41, -2.1, -0.37], [0.07, -0.43, -1.27]]}, {"site": "S7", "mean": -1.46, "tensor": [[-1.31, 0.35, 0.05], [0.47, -1.51, 0.2], [0.03, 0.21, -1.55]]}, {"site": "S8", "mean": -1.56, "tensor": [[-0.96, 0.47, 0.02], [0.55, -2.49, 0.44], [-0.12, 0.47, -1.23]]}]}, "ground_state": {"method": "r²SCAN+rVV10", "program": "our DFT code", "energy_above_hull_meV_per_atom": 0, "magnetic_order_without_4f_moments": "none"}, "notes_on_the_results": {"notes": ["The field's k-mesh was a little too coarse. So HSE06's response is corrected by two thirds of the change that r²SCAN shows from that mesh to a converged one, since HSE06's electronic permittivity changed by about that share in our tests. Uncorrected, the mean electronic permittivity is 3.83."]}, "run_times": {"this_property": ["Our DFT code, HSE06 single point (28 atoms, 8 k-points): 2.8 min on 16 vCPUs (AMD EPYC).", "Our DFT code, HSE06 DFPT permittivity and Born charges with their ground state (28 atoms, 8 k-points): 23 min on 32 vCPUs (Intel Xeon).", "Our DFT code, r²SCAN DFPT permittivity and Born charges with their ground state, 2 runs (28 atoms): 89 s (8 k-points) and 4.8 min (24 k-points, 96-point k-mesh for the field's response in a reduced basis) on 16 vCPUs (AMD EPYC).", "Together these used 15 vCPU-hours."]}}